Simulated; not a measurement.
{"formula": "Cu7Al", "space_group": "Fm-3m", "property": "optical response and colour of a metal", "method": {"name": "r²SCAN", "program": "dft", "known_error": "In our tests on 21 metals, its reflectance near 633 nm missed the measured one by 4 percentage points in the median, but by 19 to 28 in copper, TiN and AuAl₂, and in an earlier test by 38 in VN."}, "notes": ["The spectrum is that of independent particles, without local fields or spin–orbit coupling. The free electrons' damping isn't calculated, but taken as 0.1 eV. The transitions between bands are smeared by 0.1 eV, and their lifetimes, which would smooth peaks and dips, are left out.", "A reflectance is a flat surface's at normal incidence, and the colour is that of its mirror reflection in daylight. They and ε are means over polarisations. The film is free-standing and has that mean ε, and the sunlight is AM1.5G. The sphere is far smaller than the wavelength, and a value for a range is a mean over photon energy.", "r²SCAN puts the filled d bands of Cu too high, so any transitions from them begin too low, in a true metal by some tenths of an eV.", "The lowest plasmon is taken as the first energy at which ε₁ rises through zero with an ε₂ under 2, or under 5 if that zero is sharp. The strongest peak of energy loss can lie far higher. Over 8 eV ε₁ often grazes zero, so the plasmon can be many eV wide, and another zero could have counted. Its energy hasn't been tested against measurement."], "structure": {"cell": {"a": 7.222}, "sites": [["Cu", "4a", 0, 0, 0], ["Cu", "24d", 0, 0.25, 0.25], ["Al", "4b", 0.5, 0.5, 0.5]], "relaxed_in": "r²SCAN", "starting_structure": "a calculated one from the Alexandria database"}, "values": {"unscreened_plasma_energy_of_free_electrons_eV": 7.91, "lowest_plasmon_eV": 11.21, "interband_onset_eV": null, "reflectance_percent": {"450 nm": 54, "550 nm": 65, "633 nm": 77, "650 nm": 80}, "permittivity_at_633_nm": {"ε1": -11, "ε2": 6.4}, "interband_ε2": {"0.5 eV": 86, "0.75 eV": 31, "1 eV": 12, "1.25 eV": 7.4, "1.5 eV": 5.3, "2 eV": 6.0, "3 eV": 6.7, "5 eV": 6.0}, "plasmonic_quality_−ε1/ε2_at_633_nm": 1.8, "colour_CIELAB": {"L*": 85, "a*": 2, "b*": 11, "C*": 11}, "sunlight_absorbed_by_an_opaque_piece_percent": 21, "daylight_through_a_10_nm_film_percent": 41, "absorption_of_a_small_sphere_in_water_um2_per_um3": {"400 to 700 nm": 28, "700 to 1350 nm": 1.4}, "mean_interband_ε2_from_800_to_2500_nm": 24}, "ground_state": {"method": "r²SCAN", "program": "dft", "energy_above_hull_meV_per_atom": 9, "magnetic_order": "none"}, "notes_on_the_results": {"notes": ["With the transitions between bands, the lowest plasmon lies at 11.21 eV, where the mean ε₁ rises through zero and ε₂, with the free electrons' part, is 1.8.", "Up to 8 eV, the mean ε₂ of the transitions between bands has a local peak of 9.0 at 3.4 eV. It is already over 1 at 0.3 eV, the lowest energy that is looked at, so no onset is given. A clear window, in which it stays under 1 just above the plasmon, is looked for only where the plasmon lies under 5 eV.", "Between 0.5 and 5 eV, a small sphere of it in water absorbs with its most prominent peak at 3.00 eV, where its cross-section for each volume is 46 μm² per μm³ and ε is −2.6 + 6.9i. By 5 eV that cross-section has risen further, to 78. The sphere's plasmon needs ε₁ near −3.5 and a small ε₂."]}, "run_times": {"this_property": ["r²SCAN single point with independent-particle optics (8 atoms, 9×9×9 k-mesh, 31 empty bands): 11 min on 4 vCPUs (AMD EPYC 7R43)."]}}